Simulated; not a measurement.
{"formula": "Ga2AlSn", "space_group": "R-3m", "property": "optical response and colour of a metal", "method": {"name": "r²SCAN", "program": "dft", "known_error": "In our tests on 21 metals, its reflectance near 633 nm missed the measured one by 4 percentage points in the median, but by 19 to 28 in copper, TiN and AuAl₂, and in an earlier test by 38 in VN."}, "notes": ["The spectrum is that of independent particles, without local fields or spin–orbit coupling. The free electrons' damping isn't calculated, but taken as 0.1 eV. The transitions between bands are smeared by 0.1 eV, and their lifetimes, which would smooth peaks and dips, are left out.", "A reflectance is a flat surface's at normal incidence, and the colour is that of its mirror reflection in daylight. They and ε are means over polarisations. The film is free-standing and has that mean ε, and the sunlight is AM1.5G. The sphere is far smaller than the wavelength, and a value for a range is a mean over photon energy.", "The lowest plasmon is taken as the first energy at which ε₁ rises through zero with an ε₂ under 2, or under 5 if that zero is sharp. The strongest peak of energy loss can lie far higher. Over 8 eV ε₁ often grazes zero, so the plasmon can be many eV wide, and another zero could have counted. Its energy hasn't been tested against measurement.", "The remaining notes are on the crystal's structure and ground state.", "r²SCAN puts grey tin, the reference for Sn, about 0.1 eV per atom too far below white tin, the metal (against the real difference in Mehl et al., arXiv:2010.07168). So a metal's formation energy can be about 0.1 eV too high for each Sn atom, as our fit to measured intermetallics also finds, with a wide scatter. That changes its energy above the hull only where elemental Sn is a competing phase."], "structure": {"cell": {"a": 3.089, "c": 29.177}, "sites": [["Ga", "6c", 0, 0, 0.4042], ["Al", "3a", 0, 0, 0], ["Sn", "3b", 0, 0, 0.5]], "relaxed_in": "r²SCAN", "starting_structure": "a calculated one from the Alexandria database"}, "values": {"unscreened_plasma_energy_of_free_electrons_eV": 9.61, "least_unscreened_plasma_energy_over_polarisations_eV": 8.36, "polarisation_of_plasmon_and_onset": "across c", "lowest_plasmon_eV": 14.03, "interband_onset_eV": null, "reflectance_percent": {"450 nm": 85, "550 nm": 85, "633 nm": 85, "650 nm": 86}, "permittivity_at_633_nm": {"ε1": -40, "ε2": 26}, "interband_ε2": {"0.5 eV": 112, "0.75 eV": 103, "1 eV": 83, "1.25 eV": 49, "1.5 eV": 43, "2 eV": 24, "3 eV": 11, "5 eV": 2.4}, "plasmonic_quality_−ε1/ε2_at_633_nm": 1.6, "colour_CIELAB": {"L*": 94, "a*": 0, "b*": 0, "C*": 0}, "sunlight_absorbed_by_an_opaque_piece_percent": 14, "daylight_through_a_10_nm_film_percent": 11, "width_of_hyperbolic_range_eV": 0.0, "absorption_of_a_small_sphere_in_water_um2_per_um3": {"400 to 700 nm": 4.9, "700 to 1350 nm": 1.1}, "mean_interband_ε2_from_800_to_2500_nm": 77}, "ground_state": {"method": "r²SCAN", "program": "dft", "energy_above_hull_meV_per_atom": 130, "magnetic_order": "none"}, "notes_on_the_results": {"notes": ["The free electrons' plasma energy is 9.61 eV (10.2 across c and 8.4 along c). The plasmon is given for light polarised across c, where the crystal conducts best. With the transitions between bands, the lowest plasmon lies at 14.03 eV, where that polarisation's ε₁ rises through zero and ε₂, with the free electrons' part, is 0.09.", "For light polarised across c, the ε₂ of the transitions between bands is already over 1 at 0.3 eV, the lowest energy that is looked at, so no onset is given. A clear window, in which it stays under 1 just above the plasmon, is looked for only where the plasmon lies under 5 eV.", "At 633 nm, depending on the polarisation, it reflects 86% across c and 83% along c, a contrast of 3 points.", "The absorption of a small sphere of it in water has no strong, clear peak between 0.5 and 5 eV, but rises to 43 μm² per μm³ by 5 eV. The sphere's plasmon needs ε₁ near −3.5 and a small ε₂.", "The remaining notes are on the crystal's structure and ground state.", "The crystal's relaxation began in space group C2/m with 4 atoms in the primitive cell, and ended within 0.03 Å of the higher symmetry of space group R-3m."]}, "run_times": {"this_property": ["r²SCAN single point with independent-particle optics (4 atoms, 784 k-points, 49 bands, k·p interpolation between the k-points): 72 s on 4 vCPUs (AMD EPYC)."]}}